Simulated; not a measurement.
{"formula": "TlCl", "space_group": "Pm-3m", "property": "the gap in a hybrid made for molecules, with unscreened exchange at long range", "method": {"name": "a long-range corrected hybrid, starting from the crystal as relaxed in r²SCAN+rVV10", "program": "dft", "settings": {"hybrid": "LC-wPBE"}, "run_in": "LC-ωPBE", "as_run": ["The DFT code calculated the crystal as relaxed in r²SCAN+rVV10, with no atom moved, in LC-ωPBE, which has no exact exchange at short range and 100% at long range, on PBE."], "in_general": "CAM-B3LYP (Yanai et al., 2004) and LC-ωPBE (Vydrov and Scuseria, 2006) lack a crystal's screening. Spin–orbit coupling and zero-point motion are left out. Allowing for those, in our tests CAM-B3LYP's gaps were 1 to 3 eV too wide in semiconductors and main-group oxides, and LC-ωPBE's 4 to 5, reaching 5 and 7 with partly filled d shells. CAM-B3LYP was within about 1 eV in alkali halides and alkaline-earth fluorides. The DFT code gives the levels and the moments. Our own scripts find the band edges, taking levels between the k-mesh's points from a like hybrid of shorter range.", "caveats": ["Spin–orbit coupling, which is left out, may narrow this gap. In our tests on 202 insulators with thallium, pooled over methods from PBE and r²SCAN to hybrids and G₀W₀, it took 0.15 eV off the gap in the median, and up to 1.0."]}, "notes": ["The DFT code calculated the crystal as relaxed in r²SCAN+rVV10, with no atom moved, in LC-ωPBE, which has no exact exchange at short range and 100% at long range, on PBE."], "structure": {"cell": {"a": 3.794}, "sites": [["Tl", "1a", 0, 0, 0], ["Cl", "1b", 0.5, 0.5, 0.5]], "relaxed_in": "r²SCAN+rVV10", "starting_structure": "a measured one from the Crystallography Open Database"}, "values": {"band_gap_by_LC-ωPBE_in_eV": 7.09}, "notes_on_the_results": {"notes": ["Band gap (LC-ωPBE): 7.09 eV, direct, at X. Spin–orbit coupling, which is left out, may narrow this gap. In our tests on 202 insulators with thallium, pooled over methods from PBE and r²SCAN to hybrids and G₀W₀, it took 0.15 eV off the gap in the median, and up to 1.0. r²SCAN+rVV10's own gap is 2.36 eV, and direct."]}, "run_times": {"this_calculation": ["LC-ωPBE single point (2 atoms, 256 k-points): 6 s on 16 vCPUs (Intel Xeon).", "The DFT code, double-range-separated hybrid single point with band energies (2 atoms, 256 k-points, bands at 1 k-point): 8 s on 16 vCPUs (Intel Xeon).", "Together these used 3.7 vCPU-minutes."]}}